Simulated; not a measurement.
{"formula": "YRh3B", "space_group": "Pm-3m", "property": "relaxed structure and formation energy", "method": {"name": "r²SCAN", "program": "dft", "known_error": "On alloys and other crystals with few anions or none in our tests, it missed measured formation enthalpies by 0.05 eV per atom and volumes by 1.5% on average."}, "notes": ["A learned potential took the relaxation's first steps, and DFT finished it. No distortion of lower symmetry was looked for, except any that an order of spins or orbitals brings, so the crystal may be unstable against one.", "The hull is built from a list of measured and predicted phases of these elements, in the same method. Most of those were relaxed by a learned potential and then loosely by DFT, which in a few left the potential's cell as it was.", "In our tests the cohesive energies of 22 transition metals missed by 0.4 eV per atom on average, and a compound carries its elements' errors in proportion.", "The states at the Fermi level are averaged over about 0.1 eV.", "The formation energy is relative to hcp Y (ferromagnetic in r²SCAN, unlike the real metal; the moments lower it by about 40 meV per atom), fcc Rh and α-rhombohedral B.", "Our list of phases has no other structure of this formula, so none was compared."], "caution": "Some of these results are doubtful; see the notes after them.", "structure": {"cell": {"a": 4.175}, "sites": [["Y", "1a", 0, 0, 0], ["Rh", "3c", 0, 0.5, 0.5], ["B", "1b", 0.5, 0.5, 0.5]], "relaxed_in": "r²SCAN", "before_relaxation": {"source": "a measured one from the Crystallography Open Database", "space_group": "Pm-3m", "cell": {"a": 4.164}, "sites": [["Y", "1a", 0, 0, 0], ["Rh", "3c", 0, 0.5, 0.5], ["B", "1b", 0.5, 0.5, 0.5]]}}, "values": {"formation_energy_eV_per_atom": -0.828, "energy_above_hull_meV_per_atom": 0, "cohesive_energy_eV_per_atom": 6.15, "band_gap_eV": 0.0, "states_at_fermi_level_per_eV_per_atom": 0.6, "unenhanced_sommerfeld_coefficient_mJ_per_K2_per_mol_of_atoms": 1.42, "density_g_per_cm3": 9.32, "volume_Å3_per_atom": 14.56, "magnetic_order": "ferromagnetic", "kind_of_order_is_decided_in_this_method": false, "net_moment_μB_per_formula_unit": 0.54, "dimensions_of_bonding": 3, "is_polar": false, "nearest_neighbours_Å": {"Rh–B": 2.09, "Y–Rh": 2.95}, "neighbours": {"Y": "12 Rh at 2.95 Å [cuboctahedron]", "Rh": "2 B at 2.09 Å (180° apart), 4 Y at 2.95 Å and 8 Rh at 2.95 Å", "B": "6 Rh at 2.09 Å [BRh₆ octahedron]"}, "lowest_mixture_of_other_formulas": [{"formula": "Y5Rh15B4", "space_group": "P4/mmm", "share_of_atoms": 0.8, "formation_energy_eV_per_atom": -0.777, "structure_is_from": "the Materials Project"}, {"formula": "YRh3B2", "space_group": "P6/mmm", "share_of_atoms": 0.2, "formation_energy_eV_per_atom": -0.772, "structure_is_from": "the Materials Project"}], "energy_above_that_mixture_meV_per_atom": -52}, "measured": ["Measured at an unlisted temperature: a = 4.164 Å (Takei et al., Journal of the Less Common Metals, 1986; COD 1511319). The relaxed volume is 0.8% larger.", "The measured hardness is 7.7 GPa, a Vickers hardness, under 2.94 N, at room temperature, by indentation, on a polycrystal (Shishido et al., Journal of Flux Growth, 2013).", "The measured superconducting critical temperature is 0.76 K (quoted by Wiendlocha et al., arXiv:cond-mat/0507685, 2005).", "Measured: volume 14.44 Å³/atom (diffraction)."], "notes_on_the_results": {"notes": ["The relaxed crystal is itself among the listed phases, one from the Materials Project, and the Materials Project or the COD lists a sample in its space group.", "The magnetic order is undecided, since the lowest states are too close to rank with confidence. DFT often gives a metal weak moments that the real one lacks, so this one's may not be real."]}, "run_times": {"relaxation_and_ground_state": ["r²SCAN single point, 12 runs: from 1 s (5 atoms, 686 k-points, light settings) to 88 s (10 atoms, 432 k-points, spin-polarised, light settings) on 4 vCPUs, summing to 4.3 min.", "r²SCAN relaxation (5 atoms, 500 k-points, 4 steps): 17 s on 4 vCPUs (Intel Xeon).", "r²SCAN single point with band energies (5 atoms, 1,372 k-points, bands at 118 k-points, spin-polarised): 28 s on 4 vCPUs (Intel Xeon).", "Together these used 20 vCPU-minutes."]}}